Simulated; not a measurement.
{"fragment": "Rh(cod)Cp", "formula": "RhC13H17", "covered_by": "CO*, 13 in the cell, or 7.3 a nm²", "abbreviations": {"cod": "1,5-cyclooctadiene, C8H12", "Cp": "cyclopentadienyl, C5H5"}, "face": "Rh(211)", "about": "Part of a network of reactions for the thermal atomic layer deposition of Rh on itself. The slab was cut from the crystal at rev-vdW-DF2's lattice (a = 3.811 Å), and is 8.4 Å thick, with its lowest 50% of atoms held. It has (111) terraces three atoms wide, between (100) steps. In rev-vdW-DF2's tests of this slab with Cl, CO and an adatom, a finer k-mesh than the energies' moved an energy of adsorption by up to 0.02 eV (1.3%), a wider cell (where the site was the same) by 0.006 eV (0.4%), and more held layers by 0.03 eV (1.7%), where the percentages are of those energies' mean size. The clean slab has no moment in rev-vdW-DF2, but r²SCAN+rVV10 has a magnetic state that is 2 meV an atom lower, which isn't used.", "method": "Plane-wave PAW DFT in our DFT code. rev-vdW-DF2 made the structures and vibrations, from starts that learned potentials proposed, and r²SCAN+rVV10, optB88-vdW and RPBE are single points on those structures. optB88-vdW is close kin to rev-vdW-DF2, so their agreement shows little. RPBE has no dispersion, so it binds large fragments too weakly, to the slab and to each other. A star marks what is adsorbed. Energies are electronic, with no zero-point energy unless they say so. PET-MAD ran with D3 dispersion. The slab is Rh120, with its lowest 60 atoms held, in a cell of 1.78 nm² by 30 Å, with a dipole correction. Its k-mesh is 2×2 shifted for structures and 2×2 shifted for energies, which are extrapolated from a Gaussian smearing of 0.2 eV. Each energy had a search for lower electronic states. rev-vdW-DF2's also tested for a magnet, and the other methods have spin only where it found one. In a bond or a structure the slab's atoms are marked (s) and the layer's (l), and z is from the slab's highest atom under the layer alone. Atoms count as bonded within 1.22 times the sum of their covalent radii plus 0.1 Å, and hollows of different stacking aren't told apart. Wavenumbers are with the slab held still, so by the reduced mass the stretch of a bond to one of its atoms is too low, by up to about half where that atom is much the lighter. The layer is held still too, so the stretch of a heavy atom's bond to one of its light atoms can be several times too low. The layer's copies are spectators, and whatever the equation names is added to them. Every structure has that same count, which stay whole on the slab but are arranged anew, and its energy is taken against the layer alone, as its own search arranged it, which needn't be the lowest way. What is added can squeeze the spectators into the rest of a small cell, which can cost more than on a wide face at this coverage. Only a metal atom that is added, bare or in a complex, may bond to spectators, and not if one of its ligands is their like. Any other bond to one counts as another species, and so as another step. Whether such a layer would form, or last at a process's temperature, isn't tested here.", "the_layer_alone_in_rev-vdW-DF2": {"copies_by_their_bonds": {"C to 2 Rh": 9, "C to 3 Rh": 4}}, "known_errors": ["Against 9 binding energies of H, O and small molecules on Ru, Rh and Ir, derived from measurements, the mean absolute error was 0.33 eV (29% of the mean size) in rev-vdW-DF2, 0.49 (43%) in r²SCAN+rVV10, 0.33 (29%) in optB88-vdW and 0.29 (25%) in RPBE. In rev-vdW-DF2, all of them were too strong. RPBE's error is mostly that of NH₃ and two alkanes, which it binds too weakly or not at all. In rev-vdW-DF2, 7 differences between them of over 0.2 eV (0.61 on average) were 25% off, and 100% had the right sign. So rev-vdW-DF2 missed our pass mark (0.2 eV and 25%, with differences under 50% off and 85% right in sign). Trends between faces are barely tested. No measured case had a halogen, a precursor or a large ligand, or was on Mo or a compound.", "In all 26 whole reactions that were checked against tabulated enthalpies (of metal halides, carbonyls and RuO₄), all four methods put the way from the gaseous precursor to the film too far uphill, by a mean 1.6 to 1.9 eV a molecule (47% to 57% of the mean size). Their spread doesn't show this error, and how it's shared among the steps is unknown.", "That check is of clean faces. Among spectators only two values were checked, water's binding among O on Ru and CO's barrier to burning among O on Rh (with 0.44 of a layer, against the measured 0.5), and the mean absolute error was 0.18 eV (20% of the mean size) in rev-vdW-DF2, 0.33 (37%) in r²SCAN+rVV10, 0.18 (21%) in optB88-vdW and 0.27 (30%) in RPBE. These are too few for a pass.", "A lower arrangement may exist. A fragment that is no step's reactant has seldom had such a start.", "Of 161 random states and tops on covered faces, a search twice as long from another seed found one lower by over 0.1 eV for 29 (18%), by 1.12 eV at most, and only a higher one for 25. It found one for 1 of the 2 that had none.", "In 14 random cases with no spin in the narrower cells, VASP's r²SCAN+rVV10 gave the saddles' heights over their two ends within 0.008 eV of this program's on average (1.0% of their mean size), and 0.04 eV at worst."], "search": "The learned potential PET-MAD relaxed 56 starts, and then 32 changes to the lowest. The starts brought the free molecule down onto the layer or into a hole in it, or took its poses from the clean face, so a lower form may lie behind a barrier. Another learned potential relaxed the lowest again. DFT relaxed 6 of the proposed structures. The given state is from one that was taken from the path of a step.", "reaction": "Rh(cod)Cp(g) → Rh(cod)(Cp)*", "its_energy_eV": {"covered": {"rev-vdW-DF2": -2.08, "r²SCAN+rVV10": -2.69, "optB88-vdW": -2.06, "RPBE": 2.12, "range": "4.81 eV, 215% of their mean size (0.63 eV without RPBE)", "signs": "differ, but only by RPBE's"}, "clean": {"rev-vdW-DF2": -3.16, "r²SCAN+rVV10": -3.76, "optB88-vdW": -3.07, "RPBE": 0.18}}, "rise_from_the_clean_face_eV": {"rev-vdW-DF2": 1.09, "r²SCAN+rVV10": 1.07, "optB88-vdW": 1.01, "RPBE": 1.93, "range": "0.92 eV, 72% of their mean size (0.08 eV without RPBE)", "signs": "agree"}, "entrance": "PET-MAD pressed the molecule through the layer onto the slab and lifted it off in several ways, and DFT relaxed only the highest point of the lowest one or two, with the height of its centre held and springs that keep its bonds from stretching far, which can raise it. A point whose layer then moved by over 0.8 Å is passed over, so the easiest way in may be lower. It lay 2.1 Å from the slab, and at -0.38 eV against the free molecule in rev-vdW-DF2. So no clear barrier over the gas was seen, but the potential may hide one further in. The layer moved by up to 0.6 Å in that relaxation, so a point further in may lie higher.", "in_rev-vdW-DF2": {"bonded": "Rh to 3 Rh; C to 1 Rh (×4)", "bonded_on_the_clean_face": "Rh to 5 Rh; C to 1 Rh (×5)", "bonds_to_the_slab_Å": {"Rh1–Rh(s)": [2.67, 2.71, 2.94], "C22–Rh(s)": [2.22], "C24–Rh(s)": [2.2], "C26–Rh(s)": [2.25], "C30–Rh(s)": [2.27]}, "own_bonds_Å": {"Rh1–C2": 2.24, "Rh1–C4": 2.23, "C2–C4": 1.4, "C4–C6": 1.51, "C6–C9": 1.55, "Rh1–C12": 2.18, "C9–C12": 1.52, "Rh1–C14": 2.19, "C12–C14": 1.41, "C14–C16": 1.5, "C2–C19": 1.51, "C16–C19": 1.53, "C22–C24": 1.47, "C24–C26": 1.43, "Rh1–C28": 2.13, "C26–C28": 1.46, "C22–C30": 1.43, "C28–C30": 1.47}, "bader_charge_e": 0.68, "bader_charges_e": {"Rh1": 0.37, "C2": -0.07, "C4": -0.07, "C6": 0.05, "C9": 0.05, "C12": -0.06, "C14": -0.09, "C16": 0.03, "C19": 0.05, "C22": -0.09, "C24": -0.09, "C26": -0.09, "C28": -0.06, "C30": -0.08}, "work_function_eV": {"the_layer_alone": 6.81, "with_it": 5.5}, "wavenumbers_cm-1": "56 73 82 86 101 114 149 166 183 196 214 235 257 303 311 314 331 350 358 397 446 486 541 552 614 652 684 755 758 770 786 787 803 808 823 844 858 861 875 902 927 950 957 959 973 975 982 1007 1010 1043 1052 1055 1077 1134 1152 1165 1183 1218 1221 1230 1263 1276 1279 1293 1303 1317 1333 1339 1356 1356 1372 1436 1438 1446 1461 1484 2584 2778 2924 2931 2949 2967 2974 2999 3045 3055 3061 3074 3099 3102 3106 3124 3132", "to_the_nearest_spectators_Å": ["H5–O(l) 2.10", "H23–O(l) 2.39", "H13–O(l) 2.52"], "structure_Å": "Rh1 0.00 0.00 1.70; C2 -1.49 -1.37 2.66; H3 -1.48 -2.26 2.03; C4 -0.43 -1.17 3.55; H5 0.34 -1.94 3.58; C6 -0.54 -0.28 4.77; H7 0.43 -0.28 5.29; H8 -1.25 -0.75 5.48; C9 -0.96 1.17 4.45; H10 -0.40 1.86 5.10; H11 -2.02 1.32 4.70; C12 -0.74 1.58 3.01; H13 -0.07 2.43 2.86; C14 -1.69 1.36 1.98; H15 -1.72 2.14 1.19; C16 -2.97 0.61 2.15; H17 -3.74 1.27 2.59; H18 -3.32 0.37 1.10; C19 -2.83 -0.71 2.92; H20 -3.63 -1.39 2.63; H21 -2.95 -0.53 3.99; C22 3.59 -0.44 1.37; H23 4.55 -0.94 1.23; C24 3.42 1.00 1.17; H25 4.24 1.65 0.88; C26 2.35 1.45 2.01; H27 2.22 2.48 2.33; C28 1.83 0.30 2.75; H29 1.59 0.42 3.81; C30 2.60 -0.87 2.31; H31 2.68 -1.78 2.89; Rh(s) -0.36 -0.73 -0.88; Rh(s) 2.03 -1.51 0.21; Rh(s) 1.62 1.12 -0.10; O(l) 0.92 -3.42 2.21; O(l) 4.97 -3.28 1.50; O(l) 0.92 4.73 2.60"}, "doubts": ["Some of these results are doubtful; see the notes after them."], "notes_on_the_results": {"doubts": ["Rh(cod)(Cp)* has a ring that lies on the surface, and holds its Rh by only one carbon, so it's well on the way to splitting.", "Rh(cod)(Cp)* on the clean face has a ring that lies on the slab, and holds its Rh by only one carbon, so it's well on the way to splitting."]}, "run_times": ["a search for a fragment's layers with the learned potential PET-MAD (192 atoms): 8,826 s on 16 vCPUs (AMD EPYC).", "anneals by molecular dynamics, and relaxations with a learned potential, and not DFT (146 atoms): 90 s on one shared H100.", "relaxations with a learned potential, and not DFT, 2 runs (146 to 177 atoms): 2 s each on one shared H100.", "rev-vdW-DF2 relaxation of a slab in our DFT code, 10 runs (146 to 177 atoms): 480 to 2,777 s each on 16 vCPUs (AMD EPYC, Intel Xeon).", "rev-vdW-DF2 single point on a slab in our DFT code, with a search for lower electronic states, 7 runs (146 to 177 atoms): 110 to 1,869 s each on 16 vCPUs (AMD EPYC).", "a search for a fragment's poses with the learned potential PET-MAD (151 atoms): 1,930 s on 16 vCPUs (Intel Xeon).", "a search for a fragment's poses among spectators with the learned potential PET-MAD (177 atoms): 2,017 s on 16 vCPUs (AMD EPYC).", "r²SCAN+rVV10 single point on a slab in our DFT code, with a search for lower electronic states, 4 runs (146 to 177 atoms): 290 to 353 s each on 16 vCPUs (AMD EPYC).", "optB88-vdW single point on a slab in our DFT code, with a search for lower electronic states, 4 runs (146 to 177 atoms): 104 to 356 s each on 16 vCPUs (AMD EPYC, Intel Xeon).", "RPBE single point on a slab in our DFT code, with a search for lower electronic states, 4 runs (146 to 177 atoms): 86 to 243 s each on 16 vCPUs (AMD EPYC, Intel Xeon).", "rev-vdW-DF2 force constants of an adsorbate by finite differences in our DFT code, 6 runs (177 atoms): 1,540 to 2,165 s each on 16 vCPUs (AMD EPYC).", "rev-vdW-DF2 relaxation with a molecule's height held in our DFT code, with the learned potential PET-MAD choosing the steps, 2 runs (177 atoms): 1,416 to 1,835 s each on 16 vCPUs (AMD EPYC, Intel Xeon)."]}